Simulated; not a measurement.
{"formula": "RbCaF3", "space_group": "Pm-3m", "property": "the elastic constants, and the bulk, shear and Young's moduli", "method": {"name": "small strains, starting from the crystal as relaxed in rVV10", "program": "VASP 6.6.1", "run_in": "rVV10", "as_run": ["VASP strained the relaxed crystal, in rVV10."], "in_general": "The cell is strained slightly along each independent direction, its atoms are relaxed, and the elastic constants are read from the stresses, in the ground state's own method and magnetic order. The moduli are Hill's means for a dense polycrystal at 0 K. They say how a perfect crystal gives at first, and nothing of when it yields or breaks. Our DFT code, VASP or ABINIT gives the forces and stresses, and our own scripts fit the constants to them. Outside our DFT code they also relax the atoms, and they correct VASP's stress for its cutoff."}, "notes": ["VASP strained the relaxed crystal, in rVV10."], "values": {"bulk_modulus_in_GPa": 54, "shear_modulus_in_GPa": 29, "Young's_modulus_in_GPa": 73}, "structure": {"cell": {"a": 4.466}, "sites": [["Rb", "1a", 0, 0, 0], ["Ca", "1b", 0.5, 0.5, 0.5], ["F", "3c", 0, 0.5, 0.5]], "relaxed_in": "rVV10", "starting_structure": "a measured one from the Crystallography Open Database"}, "notes_on_the_results": {"notes": ["Elastic constants in GPa (atoms relaxed under strains of about 1%): C₁₁ = 118, C₁₂ = 21.8, C₄₄ = 20.1.", "A polycrystal, by Hill's mean: bulk modulus 53.9 GPa, shear modulus 28.8 GPa, Young's modulus 73.3 GPa, Poisson's ratio 0.27."]}, "run_times": {"this_calculation": ["The learned potential PET-OMat, finite-difference Hessian to precondition DFT's relaxation, 2 runs (5 atoms): 1 s each on 4 vCPUs (AMD EPYC).", "VASP, rVV10 relaxation in a fixed cell for the elastic constants, 2 runs (5 atoms, 256 k-points, 1 step): 34 s each on 16 vCPUs.", "Together these used 18 vCPU-minutes."]}}